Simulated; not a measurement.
{"film": "amorphous Ga₂O₃", "defect": "one added H", "series": "Added H atoms in amorphous Ga₂O₃, from site to site", "method": "Plane-wave PAW DFT in our DFT code, at the one k-point (¼, ¼, ¼) and at the film's own fixed lattice. r²SCAN found the structures, with the middle of a smooth cutoff at 330 eV in the searches and then at 540 eV. HSE06, DD-PBE0 and HISS are single points at those structures, at 510 eV. DD-PBE0 has 1/ε∞ = 0.307 of exact exchange, by the film's calculated ε∞, and HISS is a double range-separated hybrid. An even number of electrons was relaxed without spin, and then tested for a lower magnetic state in r²SCAN, but in the hybrids only at saddles with a narrow gap. \"HSE06, relaxed\" is no single point, but has each structure converged again in HSE06. At each charge DFT relaxed starting structures about the site, and for a full shell that stayed there a learned potential proposed more. The lowest form at the site was taken, which needn't be the lowest in the cell. Where hops were searched, it then settled, step by step, into any lower minimum that it reaches with its electrons kept, either over less than 0.2 eV or, if that minimum is no hop away, by a way no higher than its lowest hop. Values are for the settled form unless they say otherwise. H was searched throughout one sphere, of radius 3.5 Å about an O, so its forms lie at different places. At +1 it's a hydroxyl. At −1 it was searched as H⁻ on metal, and separately as a hydroxyl beside two electrons that metals trap within 4.2 Å of the H, and a level takes the lower of those in each method unless it says otherwise. That second search mostly began by drawing two metals together as the O between them made way. It had no learned potential, hops or settling, so how fast its form arises is unknown, and charge 0 wasn't started from it. A formation energy has the Fermi level at the conduction edge, counts O from ½O₂ and H from ½H₂ at rest, and has Kumagai and Oba's correction for a charge's images. A level (q/q′) is the Fermi level at which those charges tie. Levels are counted from the same method's conduction edge in the perfect cell, with its atoms at rest, so a negative one is in the gap and a positive one in the band. That edge is at Γ, from a 2×2×2 mesh. Electrons that spread over more than a quarter of the atoms are the band's, and give no value. Atoms' shares and charges, lengths and harmonic wavenumbers are r²SCAN's. A free energy adds the ideal gas and three modes for each atom that comes or goes, and no other change in the film's vibrations or edges. To see whether the glass itself had relaxed, each full shell's form was undone, with any missing O put back in the best of up to 25 holes. A form one hop away wasn't, and may include such a gain. It's the end of one of the lowest few hops, and others may end lower. In, Ga and Zn count as bonded to O within 2.65, 2.35 and 2.5 Å, and to H within 2.45, 2.2 and 2.25. A bond to O is broken or made if it passes that by 0.15 Å on both sides. Coordinates are in Å from the O, the vacant site, the H or the middle of two H.", "film's_making": "The film is modelled by 8 cubic, periodic and stoichiometric cells of 180 atoms, with no surface and no hydrogen of their own. A learned potential cooled each from a melt, at 10 K/ps from 1,900 to 700 K, at no pressure. r²SCAN relaxed the cells to zero pressure, though a cube keeps a shear stress of about 1 GPa, and aged them: it put a vacancy (neutral, and +2) or a proton at each O, or a hydride beside each metal atom, relaxed, undid that and relaxed again, and kept any form that was over 0.04 eV lower with no O–O or metal–metal bond. A wider search can still find lower ones. A sputtered or ALD film isn't made so, and its structure may differ.", "known_errors": "At 34 sites r²SCAN's search was repeated with twice the effort and another seed. Of their 60 forms, 49 kept their energy within 0.05 eV. Seven came out lower, by up to 0.4 eV (about 30% of r²SCAN's gap), and four higher, by up to 0.75. Forms in five compositions were relaxed again in cells eight times as large, in r²SCAN at the lower cutoff and with no new search. Some bare vacancies then gave their electrons to the band, and fell by 0.4 to 1.5 eV (30% of r²SCAN's gap or more), so the small cell can hold forms that a film wouldn't. They were all three neutral ones whose filled level lay within 0.3 eV of the conduction edge, three of 13 from there to 0.7, and seven of nine at +1 within 0.6, but none of 13 deeper forms. With electrons kept at the defect, 39 levels moved by 0.05 eV (root mean square; 4% of that gap), and 81 formation energies by 0.06, but 20 others, in which more than five atoms move over 0.5 Å, by 0.18 (15%). At the same structures, 16 r²SCAN levels differed in VASP by 0.04 eV, and 40 formation energies by 0.07 (root mean squares; 3 and 5% of the gap). From each method's conduction edge, 29 levels lay on average 0.57 eV higher in r²SCAN than in the RPA with G₀W₀'s edge, and 0.40 higher in HSE06 (19 and 14% of G₀W₀'s gap). DD-PBE0's and HISS's differed from the RPA's by 2 and 5% of it (root mean squares), though their gaps are 17% wider. Those tests were made before the hydroxyl was searched at −1. With about twice the starts its energy stayed within 0.05 eV at 17 of 24 sites, fell at six, by up to 0.3 eV (about 25% of r²SCAN's gap), and rose at one, by 0.4. A site then also starts from the whole cell's other minima, which lowered about one in eight, by a median of 0.3 eV and up to 1.2. Others may be missed by as much. In cells eight times as large, 20 forms with two electrons trapped beside one H were relaxed again too. Five of the nine whose filled level lay over r²SCAN's conduction edge or within 0.3 eV of it gave them to the band, but none of 11 deeper ones. With their electrons kept, their levels moved by 0.05 eV (root mean square; 3% of r²SCAN's gap). With the hydroxyl, 13 r²SCAN levels differed in VASP by 0.02 eV (2% of the gap), and 11 lay on average 0.57 eV over the RPA's, HSE06's 0.36 over, DD-PBE0's 0.04 under and HISS's 0.06 over (19, 12, 1 and 2% of G₀W₀'s gap). The correction for images puts its whole charge at the H, which by a model of two point charges lowers its level by about 0.02 eV.", "lab_check": "We found no measured thermodynamic level or formation energy of this defect in an amorphous film, so those and their trends with composition are unchecked. r²SCAN and HSE06 make H a shallow donor in crystalline ZnO, In₂O₃ and β-Ga₂O₃, as H or muonium is observed to be, while DD-PBE0 and HISS put its (+1/−1) level 0.3 eV under β-Ga₂O₃'s conduction edge. In dense amorphous InGaZnO₄ each method makes the lowest H⁺ stabler than the lowest H⁻ up to the conduction edge, in all eight cells, and in HSE06 no neutral atom was stable at any of 58 sites, as measured carriers and muons imply. A hydroxyl beside two trapped electrons, which was searched after that check, is stabler than the cell's lowest H⁺ at the edge in one of them in DD-PBE0 and HISS, and in none in r²SCAN or HSE06. With no bar set, H⁻'s filled level there (at the 50 or so sites where it stood out from the valence band) was on average 27% shallower in HSE06 than a measured state that grows with H but may be OH's, and 3 to 6% deeper in HISS and DD-PBE0. Five of hydrogen's harmonic wavenumbers in crystalline ZnO and In₂O₃ were 5.3% from measured ones in r²SCAN (root mean square, with the stretches' anharmonicity taken out), which just misses our bar of 5%. HSE06's gap of amorphous InGaZnO₄ is 21% under measured ones, and DD-PBE0's and HISS's are 8 to 9% over.", "cell": {"atoms": "Ga72 O108", "side_Å": 12.91, "film's_density_g/cm³": 5.26}, "site": "cell 6, site 102, an O that was chosen at random, apart from its cell's others", "cell's_gap_eV": {"r²SCAN": 2.29, "HSE06": 3.44, "DD-PBE0": 4.73, "HISS": 4.48, "HSE06, relaxed": 3.45}, "calculated_static_permittivity_in_the_correction": 11.1, "charges": [{"charge": "+1", "starting_structures": "59, of which 18 went to another place or bonding", "hydrogen_is": "a hydroxyl", "hydrogen": [{"nearest_O_Å": 0.981, "next_O_Å": 1.77, "between_those_O_Å": 2.74, "nearest_O's_metals": "Ga at 1.95 Å (5 O), Ga at 2.03 Å (5 O)", "Bader_charge_e": 0.6}], "from_the_chosen_site_Å": 5.15, "film's_change": {"furthest_move": "O by 0.40 Å", "bonds_broken": "1 Ga–O"}, "atoms_within_3.5_Å_xyz": "H 0.00 0.00 0.00; O -0.43 -0.31 -0.83; O 0.53 0.78 1.50; O 2.08 0.99 -0.69; Ga -1.32 0.83 1.88; Ga -1.70 1.11 -1.52; Ga -0.55 -2.23 -1.15; O -2.20 1.34 0.35; Ga 2.44 -0.99 -0.78; Ga 1.35 -0.75 2.28; Ga 1.88 2.09 0.85; Ga 1.40 1.07 -2.37; O 0.67 -2.39 1.62; O 1.31 -2.50 -1.15; O -1.22 -0.82 2.69; O 2.78 -0.78 1.13; O -1.94 -2.43 0.17; O -0.35 1.28 -2.90; Ga -1.19 -2.48 1.87; O 2.10 -0.61 -2.72", "H's_wavenumbers_cm⁻¹": [3352, 1147, 822], "formation_energy_eV": {"r²SCAN": -0.41, "HSE06": -0.24, "DD-PBE0": 0.24, "HISS": -0.02, "HSE06, relaxed": -0.16}, "of_which_the_images'_correction_in_r²SCAN_eV": 0.13}, {"charge": "0", "searched_without": "any start from the hydroxyl beside trapped electrons, which with one electron may be a form too, and the lowest", "starting_structures": "2, of which 2 gave electrons to the conduction band", "no_form": "r²SCAN found none here, and the hybrids weren't tried."}, {"charge": "−1", "searched_as": "H⁻ on metal", "starting_structures": "45, of which 13 went to another place or bonding and 10 gave electrons to the conduction band", "hydrogen_is": "H on metal", "hydrogen": [{"nearest_O_Å": 2.078, "its_metals": "Ga at 1.49 Å (3 O)", "Bader_charge_e": -0.29}], "from_the_chosen_site_Å": 5.1, "film's_change": {"furthest_move": "O by 1.51 Å", "move_over_0.5_Å": "6 O and 2 Ga", "bonds_broken": "4 Ga–O", "bonds_made": "3 Ga–O"}, "atoms_within_3.5_Å_xyz": "H 0.00 0.00 0.00; Ga 0.72 -1.21 0.50; O -1.49 1.44 0.16; Ga -0.28 2.17 -1.17; O 0.39 0.97 -2.48; O 1.32 2.42 -0.18; Ga -2.84 0.10 -0.12; O -0.30 -2.65 1.09; O 2.72 0.05 -1.03; O 0.03 1.69 2.37; O 2.00 -1.01 1.94; O 1.58 -2.50 -0.50; O -1.66 -0.68 2.63; Ga -1.92 1.29 2.25; O -2.83 -1.70 0.36; Ga 2.00 -0.10 -2.70; O -2.81 0.01 -1.97", "H's_wavenumbers_cm⁻¹": [2258, 597, 471], "highest_filled_Kohn–Sham_level_with_over_8%_on_H,_where_near_or_over_the_valence_edge_eV": {"r²SCAN": -1.91, "HSE06": -2.98, "DD-PBE0": -4.25, "HISS": -3.96, "HSE06, relaxed": -3.09}, "formation_energy_eV": {"r²SCAN": 1.3, "HSE06": 1.01, "DD-PBE0": 0.36, "HISS": 0.29, "HSE06, relaxed": 0.98}, "of_which_the_images'_correction_in_r²SCAN_eV": 0.17}, {"charge": "−1", "searched_as": "a hydroxyl beside two trapped electrons", "starting_structures": "84, of which 7 gave electrons to the conduction band, 37 went to another place or bonding and 2 trapped their charge elsewhere in the film. The structure given was relaxed from a minimum of another search in this cell", "hydrogen_is": "a hydroxyl", "hydrogen": [{"nearest_O_Å": 0.968, "next_O_Å": 2.25, "between_those_O_Å": 2.79, "nearest_O's_metals": "Ga at 1.86 Å (4 O), Ga at 1.98 Å (6 O)", "Bader_charge_e": 0.6}], "trapped_electrons": {"of_the_highest_filled_level": "Ga with 3 O has 24% (and gains 0.75 e), Ga with 3 O has 20% (and gains 0.54 e)", "closest_of_those_metals": "Ga–Ga at 2.32 Å, against 3.00 in the perfect film"}, "from_the_chosen_site_Å": 2.43, "film's_change": {"furthest_move": "Ga by 1.74 Å", "move_over_0.5_Å": "7 Ga and 8 O", "bonds_broken": "11 Ga–O", "bonds_made": "8 Ga–O"}, "atoms_within_3.5_Å_xyz": "H 0.00 0.00 0.00; O 0.15 -0.41 -0.87; O 0.44 2.20 0.07; Ga 1.76 0.21 -1.57; O -2.19 0.48 0.82; O 1.11 0.66 2.06; Ga 0.18 -2.38 -0.64; Ga -1.40 2.05 0.32; O 0.96 -2.15 1.24; Ga 2.12 -0.79 1.61; O 2.80 -0.09 -0.03; O -1.62 -2.47 -0.08; Ga -2.91 -1.15 -0.01; Ga 1.74 2.36 1.55; O -2.79 -0.48 -1.75; O -2.00 2.31 -1.40; Ga -2.29 -0.18 2.57", "H's_wavenumbers_cm⁻¹": [3688, 926, 753], "trapped_electrons'_Kohn–Sham_level_eV": {"r²SCAN": -1.26, "HSE06": -2.03, "DD-PBE0": -3.19, "HISS": -2.73, "HSE06, relaxed": -2.01}, "formation_energy_eV": {"r²SCAN": 0.65, "HSE06": 0.44, "DD-PBE0": -0.13, "HISS": -0.07, "HSE06, relaxed": 0.4}, "of_which_the_images'_correction_in_r²SCAN_eV": 0.09, "relaxed_at_+1,_in_r²SCAN_at_the_lower_cutoff": {"over_the_form_given_at_+1_eV": 0.65, "film's_furthest_atom_from_its_first_place_Å": 1.26}}], "level_(+1/−1)_from_the_conduction_edge_eV": {"r²SCAN": 0.53, "HSE06": 0.34, "DD-PBE0": -0.18, "HISS": -0.02, "HSE06, relaxed": 0.28}, "that_level_with_each_form_at_−1_eV": {"searched as H⁻ on metal": {"r²SCAN": 0.85, "HSE06": 0.62, "DD-PBE0": 0.06, "HISS": 0.16, "HSE06, relaxed": 0.57}, "searched as a hydroxyl beside two trapped electrons": {"r²SCAN": 0.53, "HSE06": 0.34, "DD-PBE0": -0.18, "HISS": -0.02, "HSE06, relaxed": 0.28}}, "stable_charge_at_the_conduction_edge,_before_any_hop": {"r²SCAN": "+1", "HSE06": "+1", "DD-PBE0": "−1", "HISS": "−1", "HSE06, relaxed": "+1"}, "those_methods_agree_on_it": false, "notes": ["At charge +1, it settled outside the places or the bonding that were searched, and the values are for where it went.", "In the first form at −1, it settled outside the places or the bonding that were searched, and the values are for where it went.", "In the second form at −1, the film doesn't go back once the defect is undone, but in r²SCAN stays 0.47 eV over where it began."], "note_on_the_runs": "A run of rough relaxations has up to four, with the time of all and the steps of the longest.", "run_times": ["rough r²SCAN relaxations of a search, in our DFT code, 32 runs (180 to 181 atoms): 55 to 653 s each on 8 vCPUs (AMD EPYC, Intel Xeon).", "relaxations with a learned potential, and not DFT, 2 runs (181 atoms): 7 to 10 s each on one shared H100.", "rough r²SCAN relaxations of a search, in our DFT code, 27 runs (180 to 181 atoms): 104 to 3,128 s each on 4 vCPUs (AMD EPYC, AMD EPYC 9755, Intel Xeon).", "r²SCAN relaxation and single point, in our DFT code, 5 runs (180 to 181 atoms): 171 to 576 s each on 8 vCPUs (AMD EPYC, Intel Xeon).", "single points in HSE06, DD-PBE0, HISS, with the search for lower states, in our DFT code, 2 runs (181 atoms): 41 to 60 s each on one H100.", "HSE06 relaxation and single point, in our DFT code, 2 runs (181 atoms): 21 to 28 s each on one H100.", "r²SCAN force constants by finite differences, in our DFT code, 3 runs (181 atoms): 176 to 768 s each on 8 vCPUs (AMD EPYC, AMD EPYC 9755).", "single points in HSE06, DD-PBE0, HISS, with the search for lower states, in our DFT code, 2 runs (180 to 181 atoms): 35 to 54 s each on one H200.", "HSE06 relaxation and single point, in our DFT code, 2 runs (180 to 181 atoms): 22 to 27 s each on one H200.", "the molecule H₂ in each method, in our DFT code (2 atoms): 47 s on one H200.", "single points in r²SCAN, HSE06, DD-PBE0, HISS, with the search for lower states, in our DFT code (180 atoms): 147 s on one H200.", "single points in HSE06, with the search for lower states, in our DFT code (180 atoms): 38 s on one H200."]}